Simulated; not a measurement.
{"formula": "Cs3Rb2UO6", "space_group": "C2/m", "property": "magnetic ground state among collinear orders", "method": {"name": "r²SCAN", "program": "dft", "known_error": "On oxides and halides that come out as metals without a U in our tests, it told rightly whether a magnet has a net moment or is an antiferromagnet in 25 of 44, and gave moments to 32 of 38 that have no magnetic order. Its competing phases and elements may have used any of our builds. Put on one zero, their energies agreed within 0.13 meV per atom in nine of ten, but about one magnetic run in fifty ended in another state."}, "notes": ["The moments are spins alone, and a site's is that within a sphere whose radius is about 0.4 of its atom's shortest bond.", "A label such as O1 counts that element's sites, in the structure's order.", "The values with spin–orbit coupling rest on a further run, with no atom moved and the spins started along c. All the others leave it out.", "Without a U, r²SCAN can turn an insulating oxide or halide with moments into a metal.", "r²SCAN can give a metal moments that are too large, or that the real one lacks, and can choose the wrong order."], "caution": "Some of these results are doubtful; see the notes after them.", "values": {"magnetic_order": "ferromagnetic", "kind_of_order_is_decided_in_this_method": false, "net_moment_μB_per_formula_unit": 1.0, "magnetisation_T": 0.043, "site_moments_μB": {"U": 0.05, "O1": 0.13, "O2": 0.14}, "spin_polarisation_at_fermi_level_percent": -99, "whole_band_gap_of_the_insulating_spin_eV": 2.65, "with_spin_orbit": {"net_spin_moment_μB_per_formula_unit": 0.59}, "without_it_on_the_same_k_points": {"net_spin_moment_μB_per_formula_unit": 1.0}, "list_of_orders": [{"order": "parallel spins", "energy_meV_per_magnetic_atom": 0}, {"order": "no moments", "energy_meV_per_magnetic_atom": 15.2}]}, "structure": {"cell": {"a": 6.865, "b": 11.811, "c": 6.998, "beta": 108.42}, "sites": [["Cs", "2a", 0, 0, 0], ["Cs", "4g", 0, 0.3286, 0], ["Rb", "4h", 0, 0.1658, 0.5], ["U", "2d", 0, 0.5, 0.5], ["O", "4i", 0.3226, 0, 0.693], ["O", "8j", 0.1834, 0.3791, 0.6839]], "relaxed_in": "r²SCAN", "starting_structure": "a calculated one from the Alexandria database"}, "ground_state": {"method": "r²SCAN", "program": "dft", "energy_above_hull_meV_per_atom": 47}, "notes_on_the_results": {"notes": ["By their coarse meshes of k-points, the list's energies can be several meV off.", "The polarisation is averaged over about 0.1 eV, and is negative since it favours the minority spin.", "The magnetic order is undecided, since a rougher run with opposed spins, which are slight within the atomic spheres, ended near or below parallel spins and wasn't followed up. The values are for the lowest of the other states.", "No state is clearly lower than this one, of those found from seven collinear starts. The list's distances and energies, per O, are from rougher runs with fewer k-points, on the structure relaxed from parallel spins. With the two compared states relaxed and with the full k-points, the best other state lies 11.4 meV per O higher. One rougher run, whose opposed spins are slight within the atomic spheres, ended 0.2 meV per O below parallel spins, and isn't counted among the other states. So parallel spins may lead by less or not at all.", "The ground state's Fermi level lies about 0.2 eV below a gap of about 2.2 eV, with 1 hole between them for every 12 atoms. It is a half-metal, with its gap in the majority spin.", "Spin–orbit coupling takes the ground state's density of states at the Fermi level from 0.24 to 0.36 per eV per atom."]}}